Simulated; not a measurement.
{"formula": "ZrNi6Zn5", "space_group": "P2/m", "property": "orbital make-up of the electronic states", "method": {"name": "r²SCAN, with Löwdin's projections of the states", "program": "our DFT code", "known_error": "In our tests on 61 crystals, our DFT code and VASP agreed within 0.05 eV on a centre and 1 point on a share nine times in ten, but another choice of orbitals often changes a share by 10 to 60% of itself, and typically moves a centre by 0.1 eV, or by 0.3 for an early metal's d and 0.7 for a metal's p."}, "notes": ["Our DFT code projects the states on free atoms' orbitals, made orthogonal by Löwdin's method, and our own script averages over energy, so counts and shares are approximate.", "A shell's centre is the mean energy of the middle 80% of its filled states, over all its element's atoms, and its marks are the means around their 10% and 90% points. Its count includes its share of the bonds, so a formally empty shell has one too.", "In our tests against measurement (in arXiv:1505.05245 and arXiv:2007.11150), r²SCAN put the d states of Zn and Cd 1.6 to 3.2 eV too high.", "Energies are from the Fermi level, and states are counted down to −12 eV, or −17 for Zr 4d and Zn 3d. A shell may have gaps between its marks, so its centre is a mean and needn't be a level. Weight in a distant band can pull a mark far out, and the centre too.", "Densities of states are of both spins, and are converged to about 5%, except beside narrow peaks and in dips. Those at the Fermi level are averaged over about 0.1 eV, so beside a steep edge they take in its tail.", "The rest of the states lies in shells that aren't named, such as most elements' outer s, or in no orbital, as between the atoms. Most metals' empty p shells aren't projected on, so their neighbours' counts and shares take in part of that weight."], "values": {"filled_shells": {"Zr 4d": {"electrons_per_atom": 3.6, "centre_eV": -3.03, "lower_mark_eV": -6.1, "upper_mark_eV": -0.8}, "Ni 3d": {"electrons_per_atom": 9.0, "centre_eV": -2.0, "lower_mark_eV": -3.4, "upper_mark_eV": -1.1}, "Zn 3d": {"electrons_per_atom": 10.0, "centre_eV": -7.48, "lower_mark_eV": -7.9, "upper_mark_eV": -6.9}}, "states_at_the_fermi_level_per_eV_per_atom": 0.43, "mean_states_per_eV_per_atom_in_ranges_from_the_fermi_level": {"−1.5 to 0 eV": 1.05, "−0.3 to 0 eV": 0.35, "0 to 0.3 eV": 0.49, "0 to 1.5 eV": 0.42}, "shares_at_the_fermi_level_percent": {"Ni 3d": 53, "Zr 4d": 14, "Zn 3d": 1, "the rest": 32}, "states_at_the_fermi_level_per_eV_per_atom_of_its_element": {"Zr 4d": 0.73, "Ni 3d": 0.46, "Zn 3d": 0.009}}, "structure": {"cell": {"a": 4.272, "b": 5.522, "c": 6.363, "beta": 98.89}, "sites": [["Zr", "1a", 0, 0, 0], ["Ni", "2j", 0.5, 0.265, 0], ["Ni", "4o", 0.1536, 0.2591, 0.342], ["Zn", "1b", 0, 0.5, 0], ["Zn", "2m", 0.3581, 0, 0.6644], ["Zn", "2n", 0.3472, 0.5, 0.6711]], "relaxed_in": "r²SCAN", "starting_structure": "a calculated one from the Alexandria database"}, "ground_state": {"method": "r²SCAN", "program": "our DFT code", "energy_above_hull_meV_per_atom": 50, "magnetic_order": "none"}, "notes_on_the_results": {"notes": ["Within 1.5 eV of the Fermi level the density of states, per eV and atom and averaged over about 0.1 eV, is highest (2.64) at the lower end of that range. Within 1.5 eV of the Fermi level it is lowest (0.30) at +1.20 eV."]}, "run_times": {"this_property": ["Our DFT code, r²SCAN single point with density of states (12 atoms, 378 k-points, 2,112-point k-mesh for the density of states): 62 s on 16 vCPUs (Intel Xeon)."]}}